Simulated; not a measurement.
{"formula": "SrCN2", "space_group": "Pnma", "property": "point defect", "of": {"defect": "Na on Sr's site"}, "method": {"name": "r²SCAN supercell at one k-point, searched from several starting structures in PBEsol, corrected for its size, and set against HSE06's band edges", "program": "VASP 6.6.1, with our DFT code for the band edges and the permittivity, and pydefect 0.10.1 for the correction", "known_error": "Twenty-four acceptors' levels were 0.26 eV from measured ones on average, and mostly too deep, and localised holes were up to 0.8 eV too deep; formation energies were 0.5 eV off for Schottky and Frenkel pairs, nearly all in halides, and a like calculation of neutral oxygen vacancies was 0.8 eV off."}, "notes": ["Charges from +1 to −1 were calculated, in a supercell of 64 atoms whose images lie 9.6 Å apart. There, at one mean-value k-point, away from Γ, VASP relaxed seven defect structures with PBEsol, and then, with r²SCAN, the best at each charge that the defect held. A relaxation stops, often at its first step in the second functional, once it is predicted to gain under 4 meV more in the first or 8 meV in the second, and that gain is counted. One that runs out of steps may have up to 50 meV left. The size correction (after Kumagai and Oba) uses a static permittivity of 6.3 to 8.7 by axis.", "The remaining notes are on the crystal's structure and ground state.", "The gap in r²SCAN is typically 20 to 30% too narrow, by our tests."], "caution": "Some of these results are doubtful; see the notes after them.", "values": {"host_band_gap_eV": 4.84, "stable_charges": [0, -1], "further_charges_may_be_stable": true, "transition_levels": [{"charges": "0/-1", "above_valence_band_eV": 1.27, "below_conduction_band_eV": 3.57, "kind": "hole localised at the defect"}], "formation_energy_with_fermi_level_at_valence_band_top_eV": {"0": 2.34, "-1": 3.61}, "formation_energy_with_fermi_level_in_mid_gap_eV": 1.19, "growth_for_these_energies": {"favours_the_defect": "most", "chemical_potentials_from_elements_at_0_K_eV": {"Na": -0.42, "Sr": -1.87}, "in_equilibrium_with": ["elemental C", "N₂ gas at 1000 K and 1 bar", "solid Na₂CN₂ from the Materials Project"]}, "unpaired_electrons": {"0": 1, "-1": 0}, "capture_of_a_carrier": {"charge_before": 0, "captures": "electron", "zero_phonon_line_eV": 3.57, "relaxation_energy_eV": 0.89, "mean_phonon_energy_meV": 49, "huang_rhys_factor": 18.1, "classical_barrier_to_nonradiative_capture_eV": 2.03, "emission_peak_if_radiative_eV": 2.68, "emission_width_at_300_K_eV": 0.57}}, "structure": {"cell": {"a": 12.448, "b": 3.966, "c": 5.401}, "sites": [["Sr", "4c", 0.1308, 0.25, 0.1131], ["C", "4c", 0.377, 0.25, 0.1143], ["N", "4c", 0.3274, 0.25, 0.9168], ["N", "4c", 0.4234, 0.25, 0.3151]], "relaxed_in": "r²SCAN", "starting_structure": "a calculated one from the Materials Project"}, "ground_state": {"method": "r²SCAN", "program": "our DFT code", "energy_above_hull_meV_per_atom": 0, "magnetic_order": "none"}, "notes_on_the_results": {"notes": ["Aligned by the mean electrostatic potential, HSE06's valence-band top lies 0.51 eV below r²SCAN's, and its conduction-band bottom 0.30 eV above r²SCAN's, whose gap is 4.02 eV with the supercell's settings. Unless it is said below, a deep level stays put while those edges move, so its depth changes by that edge's shift.", "At the level (0/−1) the hole is localised on and around one N (one with 1 C, 1 Na and 2 Sr neighbours). Its energy is taken from the orbital that it empties, in the distorted cell with that orbital filled, since r²SCAN would spread it out, and moves with the valence-band top from r²SCAN to HSE06. It isn't known whether the defect can turn positive, since no starting structure put a second hole into the first one's distortion.", "At a charge of −1, it has 6 N at 2.62 to 2.74 Å and 1 C at 3.12 Å, where Sr had 6 N at 2.61 to 2.67 Å and 1 C at 3.06 Å. At a charge of 0 the defect has the localised hole. 45% of its orbital is on one N, with 43% on another N nearby. The first N's bond to C, of 1.23 Å, hardly changes, its 2 bonds to Sr, of 2.59 to 2.62 Å, lengthen by between 0.09 and 0.12 Å, and its bond to Na, of 2.67 Å, lengthens by 0.33 Å.", "At a charge of 0 the defect can capture an electron from the conduction-band bottom, which frees 3.57 eV. The atoms then move, by 3.7 amu^½ Å in mass-weighted distance, and give 0.89 eV to phonons, so the emission peaks at 2.68 eV. Of that relaxation, 0.35 eV is the correction for the cell's size, mostly for the ions' polarisation beyond it. The motion and its forces are only those within the cell. By the forces that set off that motion, the phonons' mean energy is 49 meV, and so the Huang–Rhys factor is 18. That makes the band 0.49 eV wide at half its height in the cold, and 0.57 eV at 300 K. The two states' parabolas cross 2.0 eV up, which is the classical barrier to capture without light. Any error in HSE06's gap passes into these energies. Stiff modes rule the phonons' mean energy, so the Huang–Rhys factor is a lower bound. The electron is taken from its band's edge, though by this method it first traps itself in this crystal, by 0.48 eV, which would lower the zero-phonon line by as much. In our tests in GaN, this method's emission peaks were 0.15 to 0.9 eV too low.", "By this method a hole also traps itself in the perfect crystal, by 0.43 eV, so no more than the rest of its depth binds it to the defect.", "N₂ is taken as no richer than at 1000 K and 1 bar, and all else is at 0 K. With the Fermi level less than 1.23 eV below the conduction-band bottom its energy is below zero, so it would form until it had pushed the Fermi level back.", "Only the nearest neighbours are listed, so longer bonds may be left out. HSE06 often makes so wide a gap too narrow, by a few tenths of an eV or, in the widest, by over 2 eV, so levels may lie further from one edge or both than is given, and one just inside the true gap may be missed. The edges' error also passes into the formation energies of charged states, and of those with a shallow or localised carrier."]}, "run_times": {"this_property": ["Our DFT code, r²SCAN single point (16 atoms, 40 k-points): 4 s on 4 vCPUs (Intel Xeon 6975P-C).", "Our DFT code, HSE06 single point with band energies (16 atoms, 30 k-points, bands at 4 k-points): 36 s on 16 vCPUs (AMD EPYC).", "Our DFT code, r²SCAN single point with band energies (16 atoms, 72 k-points, bands at 4 k-points): 8 s on 4 vCPUs (AMD EPYC 9R45).", "Our DFT code, r²SCAN DFPT Γ-point phonons, permittivity and Born charges with their ground state (16 atoms, 40 k-points, further k-points of its own for the field's response): 26 s on 16 vCPUs (AMD EPYC).", "pydefect, finite-size charge corrections, 12 runs: 2 to 5 s each on 4 vCPUs (AMD EPYC), summing to 37 s.", "Its runs, timed or not, include those on the perfect crystal, and any on an element, but not those behind its hull of competing phases."]}}